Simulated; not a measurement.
{"formula": "K3B6O10Br", "space_group": "R3m", "property": "point defect", "of": {"defect": "Si on B's site", "site": ["B", "9b", 0.2461, 0.7539, 0.3359]}, "method": {"name": "HSE06 supercell at one k-point, with the atoms held where r²SCAN left them after a search in PBEsol, and corrected for its size", "program": "VASP 6.6.1, with our DFT code for the band gap and the permittivities, and pydefect 0.10.1 for the correction"}, "notes": ["Charges from +1 to −1 were calculated, in a supercell of 80 atoms whose images lie 10.1 Å apart. There, at one mean-value k-point, away from Γ, VASP relaxed twelve defect structures with PBEsol, and then, with r²SCAN, the best at each charge that the defect held. A relaxation stops, often at its first step in the second functional, once it is predicted to gain under 4 meV more in the first or 8 meV in the second, and that gain is counted. One that runs out of steps may have up to 50 meV left. The size correction (after Kumagai and Oba) uses a static permittivity of 4.9 to 5.1 by axis. Of two sites it is on the one that is lowest at a charge of +1, by 0.82 eV in PBEsol. Its other charges were started only there, and on another site its levels may differ.", "Only the nearest neighbours are listed, so longer bonds may be left out.", "The remaining notes are on the crystal's structure and ground state.", "The gap in r²SCAN is typically 20 to 30% too narrow, by our tests."], "caution": "Some of these results are doubtful; see the notes after them.", "values": {"host_band_gap_eV": 6.65, "stable_charges": [1, -1], "transition_levels": [{"charges": "+1/-1", "above_valence_band_eV": 5.06, "below_conduction_band_eV": 1.59}]}, "structure": {"cell": {"a": 10.114, "c": 8.859}, "sites": [["K", "9b", 0.1527, 0.8473, 0], ["B", "9b", 0.1501, 0.8499, 0.5538], ["B", "9b", 0.2461, 0.7539, 0.3359], ["O", "3a", 0, 0, 0.6624], ["O", "9b", 0.2222, 0.7778, 0.4928], ["O", "18c", 0.1002, 0.4328, 0.2572], ["Br", "3a", 0, 0, 0.2205]], "relaxed_in": "r²SCAN", "starting_structure": "a measured one from the Crystallography Open Database"}, "ground_state": {"method": "r²SCAN", "program": "our DFT code", "energy_above_hull_meV_per_atom": 0, "magnetic_order": "none"}, "notes_on_the_results": {"notes": ["VASP then ran HSE06 on three of the defect's structures and on the perfect cell, with the atoms held. Those are the states that were stable in r²SCAN or might become so, and the hybrid hasn't tested any other charge. The valence-band top is the perfect cell's highest level, moved by r²SCAN's step from its k-point to the true top, and the gap of 6.7 eV is HSE06's by our DFT code.", "As the Fermi level rises through the gap, the defect's charge goes from +1 to −1. (+1/−1) lies 5.06 eV above the valence-band top and 1.59 eV below the conduction-band bottom. It takes more than one electron at once (negative U), and there the charge 0 lies 0.22 eV higher.", "Counting from the valence-band top, the study from r²SCAN's energies, in the same gap, has (+1/−1) at 5.01 eV.", "At a charge of +1, it has 4 O at 1.60 to 1.64 Å, where B had 4 O at 1.45 to 1.53 Å. At a charge of −1, it has 3 O at 1.65 to 1.67 Å and 1 B at 1.95 Å, where B had 4 O at 1.45 to 1.53 Å (of which 1 O is now 2.07 Å away), and lies 0.5 Å off the site.", "HSE06 often makes so wide a gap too narrow, by a few tenths of an eV or, in the widest, by over 2 eV, so levels may lie further from one edge or both than is given, and one just inside the true gap may be missed."], "on_the_method": {"known_error": "Twenty donors' levels were 0.13 eV from measured ones on average, but the eight deeper than 0.1 eV were 0.3 off and the worst 1.2."}}, "run_times": {"this_property": ["Our DFT code, r²SCAN single point (20 atoms, 54 k-points): 11 s on 4 vCPUs (AMD EPYC).", "Our DFT code, HSE06 single point (20 atoms, 3×3×3 k-mesh): 18 s on 16 vCPUs (Intel Xeon).", "Our DFT code, r²SCAN single point with band energies (20 atoms, 100 k-points, bands at 4 k-points): 15 s on 4 vCPUs (Intel Xeon).", "Our DFT code, r²SCAN DFPT Γ-point phonons, permittivity and Born charges with their ground state (20 atoms, 54 k-points, further k-points of its own for the field's response): 35 s on 16 vCPUs (AMD EPYC).", "pydefect, finite-size charge corrections, 13 runs: 2 to 3 s each on 4 vCPUs, summing to 33 s.", "Its runs, timed or not, include those on the perfect crystal, and the semilocal search for the defect's structures."]}}